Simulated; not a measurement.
{"formula": "La6MgGe2Se14", "space_group": "P3", "property": "spin–orbit splittings at the band edges", "method": {"name": "r²SCAN with spin–orbit coupling", "program": "dft", "known_error": "In our tests on 11 semiconductors with no atom heavier than tellurium, r²SCAN's split-off energies were typically 5% under the measured ones (in Carrier and Wei, arXiv:cond-mat/0403409), while its gaps are usually too narrow, and its spin splittings have had only one test against measurement (Sakano et al., arXiv:1205.3005)."}, "notes": ["The bands, and so the gap, were made self-consistent with spin–orbit coupling, with no atom moved.", "Coordinates of k are in the reciprocal axes of the conventional cell.", "The remaining notes are on the crystal's structure and ground state.", "The gap in r²SCAN+rVV10 is typically 20 to 30% too narrow, by our tests."], "structure": {"cell": {"a": 10.759, "c": 6.089}, "sites": [["La", "3d", 0.1294, 0.3574, 0], ["La", "3d", 0.3571, 0.2267, 0.4944], ["Mg", "1a", 0, 0, 0.7634], ["Ge", "1b", "1/3", "2/3", 0.4156], ["Ge", "1c", "2/3", "1/3", 0.9076], ["Se", "1b", "1/3", "2/3", 0.7956], ["Se", "1c", "2/3", "1/3", 0.2884], ["Se", "3d", 0.0915, 0.2482, 0.524], ["Se", "3d", 0.1016, 0.5823, 0.2638], ["Se", "3d", 0.2481, 0.159, 0.0045], ["Se", "3d", 0.5199, 0.1012, 0.758]], "relaxed_in": "r²SCAN+rVV10", "starting_structure": "a guess, made by putting other elements into another crystal's structure, and relaxing or resizing it with learned potentials"}, "values": {"r²SCAN_gap_without_the_coupling_eV": 1.67, "r²SCAN_gap_with_the_coupling_eV": 1.57, "valence_top_at": "Γ", "conduction_bottom_at": "near k = (0, 0, 0.35)", "valence_split_off_energy_eV": 0.43, "valence_spin_splitting_meV": 0, "valence_spin_splitting_coefficient_α_eV_Å": 0.07, "conduction_spin_splitting_meV": 5}, "ground_state": {"method": "r²SCAN+rVV10", "program": "dft", "energy_above_hull_meV_per_atom": 0, "magnetic_order": "none"}, "notes_on_the_results": {"notes": ["Without the coupling, the valence edge at Γ has three levels within 158 meV. With it, the second pair of levels there lies 120 meV lower than the first, and the third 506 meV lower. That fits one threefold level which the crystal field has split, with a split-off energy of 428 meV, though the levels' orbitals weren't examined.", "Without the coupling, the conduction edge isn't a threefold level that lies clear of the other bands, so it gets no split-off energy.", "Spins at the valence edge: the band's two branches lie within 1 meV of each other. Near Γ they part by 2αk, with a linear coefficient α of 0.07 eV Å along [0 0 1] and 0.05 across it. The spins point towards the point or away from it, in a radial pattern, one way where k lies along [0 0 1] and the other way where it lies across that. Their component along any one axis makes up at most 35% of their squared length, with each direction of k weighted by its splitting squared. Rashba's pattern makes up 0% of the spins' squared length, with the same weights.", "Spins at the conduction edge: the band's two branches lie 5.0 meV apart. The edge lies 0.150 Å⁻¹ from A, where time reversal makes them meet, and 177 meV lower than the band there. That is more than the splitting, so the edge has been moved by something else, and no linear coefficient describes it. Close to A the band's branches part by 2αk, with α of 0.17 eV Å along [0 0 1] and next to nothing across it, which doesn't count as the edge's."]}, "run_times": {"this_property": ["r²SCAN single point (23 atoms, 18 k-points): 29 s on 4 vCPUs (AMD EPYC).", "r²SCAN single point (23 atoms, 72 k-points): 18 s on 16 vCPUs (AMD EPYC).", "r²SCAN single point with band energies, 2 runs (23 atoms, 18 k-points): 20 s (bands at 22 k-points) and 24 s (bands at 33 k-points) on 16 vCPUs (AMD EPYC).", "r²SCAN+SOC single point with band energies (23 atoms, 18 k-points, with a search for the band edges over many further k-points): 3.0 min on 16 vCPUs (AMD EPYC).", "Together these used 67 vCPU-minutes."]}}